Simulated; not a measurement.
{"formula": "RhI3", "space_group": "R-3", "property": "effective masses", "method": {"name": "r²SCAN+rVV10 without spin–orbit coupling or phonons, as the bare bands' conductivity masses, averaged over each edge's carriers at 300 K", "program": "The DFT code and BoltzTraP2 26.3.1", "known_error": "We have no test on the edges of a gap that may lie between d levels, whose masses depend strongly on the functional."}, "notes": ["A carrier's mass is the harmonic mean over directions.", "The distance to the next band is the least at one k-point, among the states within 0.1 eV of the edge.", "Spin–orbit coupling on its heavy atoms can change the masses markedly.", "Coordinates of k are in the reciprocal axes of the conventional cell.", "The remaining notes are on the crystal's structure and ground state.", "In our tests on compounds of Rh, Ir, Pd, Pt or Au with oxygen or a halogen, the gap in r²SCAN+rVV10 was typically 30 to 50% narrower than HSE06's, which may itself be too wide.", "With spin–orbit coupling a gap in r²SCAN+rVV10 is usually too narrow, so it needn't be nearer the real one than the gap without."], "caution": "Some of these results are doubtful; see the notes after them.", "values": {"electron_mass_mₑ": 2.1, "electron_masses_by_direction_mₑ": {"in the ab plane": 2.8, "along c": 1.4}, "electron_density_of_states_mass_mₑ": 6.2, "effective_density_of_conduction_states_at_300_K_per_cm3": 3.8e+20, "conduction_bottom_at": "zone-boundary point k = (0, 0, 1.5)", "distance_to_the_next_conduction_band_eV": 0.0, "hole_mass_mₑ": 2.3, "hole_masses_by_direction_mₑ": {"in the ab plane": 1.9, "along c": 3.7}, "hole_density_of_states_mass_mₑ": 7.3, "effective_density_of_valence_states_at_300_K_per_cm3": 4.9e+20, "valence_top_at": "zone-boundary point k = (0.5, 0, 0.5)", "distance_to_the_next_valence_band_eV": 0.08}, "structure": {"cell": {"a": 6.802, "c": 19.453}, "sites": [["Rh", "6c", 0, 0, 0.166], ["I", "18f", 0.0024, 0.3531, 0.4225]], "relaxed_in": "r²SCAN+rVV10", "starting_structure": "a calculated one from the Alexandria database"}, "ground_state": {"method": "r²SCAN+rVV10", "program": "dft", "energy_above_hull_meV_per_atom": 0, "magnetic_order": "none"}, "notes_on_the_results": {"notes": ["Two bands meet at the conduction bottom, to within 5 meV.", "HSE06 puts the valence top at Γ, so the holes' masses may differ from these."]}, "run_times": {"this_property": ["r²SCAN+rVV10 single point with band energies, 2 runs (8 atoms, 50 k-points): 9 s (bands at 1 k-point) and 17 s (bands at 40 k-points) on 4 vCPUs (Intel Xeon).", "r²SCAN+rVV10 single point with band energies, 4 runs (8 atoms, 50 k-points): from 13 s (bands at 320 k-points) to 23 s (bands at 271 k-points) on 16 vCPUs (Intel Xeon), summing to 66 s.", "BoltzTraP2, band interpolation and Boltzmann transport (8 atoms, 6 bands, 562 irreducible k-points): 10 s on 4 vCPUs (AMD EPYC).", "Together these used 20 vCPU-minutes."]}}